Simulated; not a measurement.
{"formula": "CuInZrSe3", "space_group": "Cmcm", "property": "point defect", "of": {"defect": "Zr vacancy"}, "method": {"name": "HSE06 supercell at one k-point, with the atoms held where r²SCAN left them after a search in PBEsol, and corrected for its size", "program": "VASP 6.6.1, with our DFT code for the band gap and the permittivities, and pydefect 0.10.1 for the correction"}, "notes": ["Charges from +2 to −4 were calculated, in a supercell of 60 atoms whose images lie 10.1 Å apart. There, at one mean-value k-point, away from Γ, VASP relaxed 22 defect structures with PBEsol, and then, with r²SCAN, the best at each charge that the defect held. A relaxation stops, often at its first step in the second functional, once it is predicted to gain under 4 meV more in the first or 8 meV in the second, and that gain is counted. One that runs out of steps may have up to 50 meV left. The size correction (after Kumagai and Oba) uses a static permittivity of 40 to 75 by axis, from our DFT code's perturbation theory with r²SCAN. That functional gives this crystal a direct gap of only 0.44 eV, so the permittivity is a rough one, from a coarse k-mesh that avoids the points of high symmetry.", "At a charge of −2 or above, the vacancy's holes can bond the anions around it in many ways. So further starting structures brought those anions together, or moved one towards the empty site. The most promising new structures, if any, were also relaxed in r²SCAN, and count where it finds them clearly lower. A still lower one isn't ruled out.", "A shallow level's depth isn't the hybrid's own, since the model takes its mass and permittivity from the study in r²SCAN.", "The remaining notes are on the crystal's structure and ground state.", "r²SCAN puts Cu's and Ag's filled d levels too high, so such a compound's gap is typically 0.6 to 1.1 eV too narrow, and can close."], "values": {"host_band_gap_eV": 0.79, "stable_charges": [0, -1, -2, -3, -4], "transition_levels": [{"charges": "0/-1", "above_valence_band_eV": 0.0, "below_conduction_band_eV": 0.79, "kind": "shallow acceptor"}, {"charges": "-1/-2", "above_valence_band_eV": null, "below_conduction_band_eV": null}, {"charges": "-2/-3", "above_valence_band_eV": null, "below_conduction_band_eV": null}, {"charges": "-3/-4", "above_valence_band_eV": null, "below_conduction_band_eV": null}]}, "structure": {"cell": {"a": 3.845, "b": 14.425, "c": 10.137}, "sites": [["Cu", "4c", 0, 0.4647, 0.25], ["In", "4c", 0, 0.749, 0.25], ["Zr", "4a", 0, 0, 0], ["Se", "4c", 0, 0.0691, 0.25], ["Se", "8f", 0, 0.3716, 0.0532]], "relaxed_in": "r²SCAN", "starting_structure": "a calculated one from the Alexandria database"}, "ground_state": {"method": "r²SCAN", "program": "our DFT code", "energy_above_hull_meV_per_atom": 51, "magnetic_order": "none"}, "notes_on_the_results": {"notes": ["VASP then ran HSE06 on two of the defect's structures and on the perfect cell, with the atoms held. Those are the states that were stable in r²SCAN or might become so. The valence-band top is the perfect cell's highest level, moved by r²SCAN's step from its k-point to the true top, and the gap of 0.8 eV is HSE06's by our DFT code.", "A hybrid can put a charge's structures and spins in another order than r²SCAN does, and tends to favour bonds between anions. So any other one that r²SCAN had relaxed was to be repeated too, if by r²SCAN's differences of energy it would come within 0.2 eV of being stable in HSE06, within 0.5 eV at a charge that HSE06 hadn't yet run, or within 0.8 eV where it has more such bonds than r²SCAN's choice. That added one run, at a charge of 0, but that changes none of the stable states.", "As the Fermi level rises through the gap, the defect's charge goes from 0 to −1, then −2, then −3, then −4. (0/−1) is shallow: no deeper state of its hole was found, and a hydrogen-like model with a calculated band mass of 0.28 free-electron masses binds it by under 0.01 eV. No positive state was found to be stable in the gap.", "At a charge of −4, its 6 nearest Se (at first 2.72 Å away) move by up to 0.2 Å outwards and 0.1 Å inwards, and its 4 nearest Cu (at first 3.22 Å away) move about 0.1 Å outwards.", "In HSE06 some of the charge is in a band at a charge of −3, so that state is left out.", "A state at a charge of −3 isn't counted, since some of the charge is in a band.", "Separate calculations, on this crystal or similar ones, suggest that, at a charge of 0, −1, −2 or −3, the vacancy may have a lower structure than this search found, in which an atom of another element has left its own site for the empty one. So the values that this is estimated to change most aren't given, and others may be off by some tenths of an eV. The other values and notes are for the structures that were found, which may persist behind a barrier that wasn't calculated."], "on_the_method": {"known_error": "This sort of defect wasn't checked systematically, but donors' levels deeper than 0.1 eV were 0.3 eV from measured ones on average, and anion vacancies' 0.5 eV."}}, "run_times": {"this_property": ["Our DFT code, r²SCAN single point, 2 runs (12 atoms): 12 s (48 k-points) and 21 s (144 k-points) on 4 vCPUs (AMD EPYC).", "Our DFT code, HSE06 single point with band energies (12 atoms, 81 k-points, bands at 4 k-points): 4.2 min on 16 vCPUs (AMD EPYC).", "Our DFT code, HSE06 single point (12 atoms, 81 k-points): 1.8 min on 16 vCPUs (AMD EPYC).", "Our DFT code, r²SCAN single point with band energies (12 atoms, 80 k-points, bands at 4 k-points): 17 s on 4 vCPUs (AMD EPYC).", "Our DFT code, r²SCAN DFPT permittivity and Born charges with their ground state (12 atoms, 48 k-points): 4.4 min on 16 vCPUs (AMD EPYC).", "Our DFT code, r²SCAN DFPT Γ-point phonons with their ground state (12 atoms, 48 k-points): 22 min on 16 vCPUs (AMD EPYC).", "pydefect, finite-size charge corrections, 23 runs: 2 to 3 s each on 4 vCPUs, summing to 51 s.", "Its runs, timed or not, include those on the perfect crystal, and the semilocal search for the defect's structures."]}}